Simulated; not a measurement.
{"formula": "CsIBr2", "space_group": "R-3m", "property": "effective masses", "method": {"name": "r²SCAN+rVV10 without spin–orbit coupling or phonons, as the bare bands' conductivity masses, averaged over each edge's carriers at 300 K", "program": "The DFT code and BoltzTraP2 26.3.1", "known_error": "In our tests against HSE06 with spin–orbit coupling, r²SCAN's mean masses were 8% off for the electrons of 12 semiconductors and 13% off for the holes of nine, which were mostly too light."}, "notes": ["A carrier's mass is the harmonic mean over directions.", "The distance to the next band is the least at one k-point, among the states within 0.1 eV of the edge.", "Spin–orbit coupling on its heavy atoms can change the masses markedly.", "Spin–orbit coupling splits a degenerate valence top, and can make the holes' density-of-states mass lighter.", "Coordinates of k are in the reciprocal axes of the conventional cell.", "The remaining notes are on the crystal's structure and ground state.", "The gap of a halide in r²SCAN+rVV10 is typically 25 to 35% too narrow, by our tests.", "With spin–orbit coupling a gap in r²SCAN+rVV10 is usually too narrow, so it needn't be nearer the real one than the gap without."], "caution": "The crystal's structure or ground state is in some doubt; see the notes after the results.", "structure": {"cell": {"a": 5.944, "c": 23.211}, "sites": [["Cs", "3a", 0, 0, 0], ["I", "3b", 0, 0, 0.5], ["Br", "6c", 0, 0, 0.3828]], "relaxed_in": "r²SCAN+rVV10", "starting_structure": "a calculated one from the Alexandria database"}, "values": {"electron_mass_mₑ": 1.6, "electron_masses_by_direction_mₑ": {"in the ab plane": 2.5, "along c": 0.89}, "electron_density_of_states_mass_mₑ": 1.5, "effective_density_of_conduction_states_at_300_K_per_cm3": 4.8e+19, "conduction_bottom_at": "zone-boundary point k = (0, 0, 1.5)", "distance_to_the_next_conduction_band_eV": 2.39, "hole_mass_mₑ": 2.8, "hole_masses_by_direction_mₑ": {"in the ab plane": 6.5, "along c": 1.3}, "hole_density_of_states_mass_mₑ": 5.3, "effective_density_of_valence_states_at_300_K_per_cm3": 3.1e+20, "valence_top_at": "Γ", "distance_to_the_next_valence_band_eV": 0.0}, "ground_state": {"method": "r²SCAN+rVV10", "program": "dft", "energy_above_hull_meV_per_atom": 122, "magnetic_order": "none"}, "notes_on_the_results": {"notes": ["Two bands meet at the valence top, to within 5 meV.", "The remaining notes are on the crystal's structure and ground state.", "The crystal lies 122 meV per atom above another structure of this formula, one from our own calculations in space group Pnma."]}, "run_times": {"this_property": ["r²SCAN+rVV10 single point with band energies, 2 runs (4 atoms, 49 k-points): 4 s (bands at 32 k-points) and 11 s (bands at 132 k-points) on 4 vCPUs (AMD EPYC).", "r²SCAN+rVV10 single point with band energies, 3 runs (4 atoms, 49 k-points): from 3 s (bands at 169 k-points) to 8 s (bands at 320 k-points) on 16 vCPUs, summing to 16 s.", "BoltzTraP2, band interpolation and Boltzmann transport (4 atoms, 3 bands, 293 irreducible k-points): 4 s on 4 vCPUs (AMD EPYC).", "Together these used 5.5 vCPU-minutes."]}}